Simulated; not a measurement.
{"material": "amorphous SiO₂/largely crystalline HfO₂ with an oxide layer of 75% Gd and 25% Li", "family": "dipole layers between amorphous silica and largely crystalline hafnia", "design": {"dopant": "Gd", "codopant": "Li", "share": 25}, "added_cations_1e14_per_cm2": {"Gd": 5.44, "Li": 1.81}, "method": "Learned potentials made this structure. NEP89 quenched the two films, and PET-MAD relaxed them, and then, with every mass set to 25 u, melted the middle of the stack at 5000 K, held it at 3200 K for 4.5 ps, cooled it to 1400 K in 9 ps and then to 100 K, and relaxed it. r²SCAN in VASP at 420 eV (PAW, Γ point, dipole correction) then relaxed it for up to 12 steps, towards 0.12 eV/Å. Atoms tagged 0 stayed where the potentials put them, and those tagged 2 moved as one body. A threshold shift is the vacuum step of a blank, which is the same stack with a layer of HfO₂, less this stack's. The learned potential is poor for open 4f shells, so it melted Y in place of Gd, and only the DFT relaxation tells the two apart. There Gd is trivalent, with its 4f electrons held in the core, so their levels are left out of the gap. Our DFT code has no PAW file of Eu, Gd or Yb with 4f in the core, so VASP calculated these cells. The undoped ones are our DFT code's.", "check_against_measurements": "This method missed its check: for six elements, differences between mean shifts were 0.32 V off, where 0.25 was allowed and predicting no change gives 0.44. That supports a large change's direction, and not its size. The other quantities are unchecked. Measured with Gd alone, in other stacks: about −0.35 V from a cap of unknown dose, though +0.11 V without the gate's silicon overlayer (Caraveo-Frescas et al., Applied Physics Letters, 2012). No measured shift was compared for Li.", "limits": "There is no silicon channel, gate metal or fixed charge, and the layer was put at the interface by hand. The potentials have no explicit long-range electrostatics. PET-MAD's energies favour large dipoles more than r²SCAN's do, so it probably exaggerates differences between layers. The slab's free faces can set its gap. The melt's height is fixed by an assumed volume for each oxide, which the added thickness mostly repeats.", "note": "This is one small glass. Its step scatters from glass to glass by 0.6 to 1.2 V, depending on the layer, so only the mean of many is a prediction. A state's shares are of its weight inside VASP's PAW spheres, and another division would give other shares.", "zero_of_the_shifts": "The blank only adds HfO₂ to HfO₂, which should shift nothing, yet its vacuum step lies 0.26 ± 0.05 V from that of the stack with no layer, for an unknown cause. So the zero of these shifts is unsure by about that much, and those from the blank were mostly more negative than the measured ones.", "threshold_shift_of_all_cells_V": {"mean": -0.629, "standard_error": 0.085, "cells": 126, "mean_from_the_stack_with_no_layer": -0.366}, "r2SCAN": {"vacuum_step_hafnia_less_silica_eV": 0.333, "slab_gap_eV": 3.762, "highest_filled_state_shares": {"O": 0.93, "Si": 0.0, "Hf": 0.07, "Gd": 0.0, "Li": 0.0}, "lowest_empty_state_shares": {"O": 0.34, "Si": 0.12, "Hf": 0.02, "Gd": 0.51, "Li": 0.02}, "threshold_shift_V": -2.109, "largest_force_left_eV_per_angstrom": 0.155, "dopants": {"Gd": {"effective_coordination_number": 4.99, "oxygen_bond_angstrom": 2.281, "share_of_its_oxygens_on_Si": 0.45, "share_of_its_oxygens_on_Hf": 0.69}, "Li": {"effective_coordination_number": 3.07, "oxygen_bond_angstrom": 2.069, "share_of_its_oxygens_on_Si": 0.71, "share_of_its_oxygens_on_Hf": 0.43}}, "Si_O_Si_bridges": 42, "oxygens_on_one_Si": 12, "O_O_bonds": 0}, "structure_from_the_learned_potentials": {"cell_angstrom": [10.5, 10.5, 29.0], "elements": "O O Si O Si Si Si O O O O Si O O O O O O O Si O Si O Si O Si Si O O Si O Si O O O O O Si O O Si O Si Si O O Si O O O O Si Si O O O Si O Si O O O O O O O O Si O Si Si O O O O O Hf O O Hf Hf Hf O O Hf O O O O O Hf O O Hf Hf Hf Hf O O O O O Hf O Hf O O O Hf O O O O O O O Hf Hf Hf Hf Hf O Hf Hf O O O O O O Hf O O Hf O O O Hf O O Hf O O O O Gd O Li Gd O O O O O O Gd O O Gd Gd Li Gd", "tags": "101011100100100101101010100100100100001110111010000001001110011101100010112121111111211222211212121111211221211222221111112121111111211112211111111111111111111111", "positions_angstrom": [[3.786, 1.434, 9.899], [4.858, 1.587, 7.522], [4.879, 6.733, 9.427], [4.294, 5.002, 6.601], [1.84, 6.379, 12.973], [2.891, 0.63, 10.983], [3.164, 8.761, 14.101], [9.667, 4.363, 6.005], [8.791, 8.791, 8.149], [9.831, 7.632, 15.337], [9.619, 6.216, 7.669], [8.195, 3.984, 6.626], [4.209, 5.557, 10.294], [8.882, 0.385, 5.054], [7.023, 5.058, 6.27], [9.072, 5.062, 10.529], [2.601, 3.229, 5.789], [3.265, 1.209, 12.442], [9.956, 2.631, 10.122], [2.325, 1.642, 5.89], [9.113, 5.075, 13.634], [7.65, 1.052, 5.9], [2.633, 10.19, 14.58], [9.894, 7.629, 8.405], [3.414, 9.614, 10.853], [5.708, 5.776, 6.858], [1.197, 8.036, 6.129], [8.916, 7.293, 12.115], [0.794, 8.129, 7.727], [0.125, 5.529, 6.575], [5.385, 7.843, 10.528], [8.999, 10.402, 8.154], [2.305, 1.253, 7.493], [3.79, 7.898, 15.312], [0.942, 1.291, 5.147], [7.701, 0.554, 7.452], [5.988, 5.991, 8.445], [3.509, 1.893, 8.4], [6.073, 10.184, 11.335], [4.466, 8.742, 13.008], [4.433, 5.112, 11.85], [0.524, 9.231, 5.277], [4.86, 9.1, 11.459], [3.884, 2.555, 13.255], [1.311, 5.368, 14.148], [8.339, 3.732, 8.223], [0.001, 4.315, 14.086], [3.242, 3.494, 8.409], [4.696, 9.592, 6.966], [5.389, 7.23, 6.196], [7.774, 2.646, 5.847], [4.857, 0.524, 6.265], [4.173, 8.086, 6.874], [7.448, 2.972, 10.758], [3.883, 7.493, 8.367], [3.593, 0.827, 5.281], [8.647, 3.611, 9.856], [6.868, 5.403, 19.378], [9.83, 6.374, 11.14], [1.544, 5.079, 7.235], [6.196, 0.616, 5.366], [9.684, 0.573, 12.16], [5.929, 5.228, 12.395], [10.101, 7.457, 9.964], [0.556, 6.672, 5.508], [9.245, 0.206, 9.729], [3.377, 5.998, 12.704], [10.387, 0.167, 5.634], [2.803, 8.039, 6.013], [2.924, 4.26, 7.004], [10.185, 1.147, 10.731], [10.269, 0.291, 7.244], [4.984, 2.706, 20.549], [8.434, 0.966, 21.154], [6.005, 4.426, 22.122], [4.665, 9.368, 17.757], [1.73, 6.172, 23.099], [4.906, 6.194, 20.812], [0.502, 7.725, 19.322], [1.655, 6.134, 19.338], [6.112, 2.304, 15.92], [5.387, 3.556, 18.536], [5.375, 1.669, 17.966], [8.289, 7.896, 21.169], [9.415, 0.924, 22.877], [7.399, 2.728, 19.531], [0.398, 1.073, 19.861], [6.003, 0.926, 22.13], [8.201, 2.674, 23.224], [3.06, 7.924, 23.061], [6.893, 6.178, 21.504], [2.915, 0.872, 19.315], [7.42, 8.241, 17.244], [1.73, 9.67, 23.103], [4.016, 7.944, 21.252], [6.894, 2.675, 21.504], [1.51, 2.641, 19.307], [8.199, 6.168, 23.219], [0.466, 4.474, 19.476], [6.946, 6.266, 15.238], [3.101, 7.742, 19.397], [7.42, 8.688, 13.716], [9.417, 4.424, 22.864], [2.094, 6.162, 17.354], [8.45, 7.036, 14.209], [3.056, 0.922, 23.05], [10.479, 2.666, 22.161], [9.882, 9.904, 18.42], [6.894, 9.676, 21.507], [8.512, 4.49, 21.093], [2.455, 6.051, 21.234], [8.199, 9.67, 23.23], [10.478, 6.171, 22.163], [10.477, 9.67, 22.172], [6.003, 7.926, 22.131], [0.69, 4.419, 23.937], [4.0, 4.453, 21.276], [3.939, 0.899, 21.155], [3.538, 7.738, 17.371], [8.724, 4.361, 19.054], [9.34, 2.262, 16.183], [8.94, 5.942, 17.834], [9.416, 7.924, 22.873], [6.496, 10.028, 17.521], [3.058, 4.426, 23.049], [7.011, 3.981, 17.248], [2.021, 9.399, 17.517], [2.404, 9.65, 21.209], [5.532, 0.43, 15.814], [9.682, 2.675, 18.185], [6.9, 6.184, 17.25], [4.91, 9.68, 20.734], [0.69, 0.924, 23.946], [8.859, 0.959, 19.147], [4.973, 6.381, 17.515], [0.045, 3.88, 15.659], [3.401, 4.278, 19.221], [1.729, 2.671, 23.097], [0.689, 7.918, 23.944], [7.204, 10.167, 19.419], [1.297, 9.703, 19.347], [1.986, 2.467, 17.385], [7.876, 1.08, 17.113], [2.493, 2.713, 21.214], [10.446, 0.907, 15.474], [1.072, 1.13, 13.766], [1.304, 0.818, 10.724], [5.707, 7.883, 14.487], [2.45, 4.199, 16.194], [0.799, 6.071, 11.758], [4.541, 3.525, 16.515], [5.411, 2.549, 13.827], [7.852, 2.688, 14.854], [1.905, 7.947, 13.375], [0.152, 3.04, 13.143], [7.344, 3.73, 12.947], [3.901, 3.579, 11.986], [2.758, 2.733, 14.392], [3.411, 0.633, 17.045], [8.105, 9.429, 11.94], [6.102, 1.498, 10.516], [9.719, 7.977, 17.435]]}, "structure_after_r2SCAN": {"cell_angstrom": [10.5, 10.5, 29.0], "elements": "O O Si O Si Si Si O O O O Si O O O O O O O Si O Si O Si O Si Si O O Si O Si O O O O O Si O O Si O Si Si O O Si O O O O Si Si O O O Si O Si O O O O O O O O Si O Si Si O O O O O Hf O O Hf Hf Hf O O Hf O O O O O Hf O O Hf Hf Hf Hf O O O O O Hf O Hf O O O Hf O O O O O O O Hf Hf Hf Hf Hf O Hf Hf O O O O O O Hf O O Hf O O O Hf O O Hf O O O O Gd O Li Gd O O O O O O Gd O O Gd Gd Li Gd", "tags": "101011100100100101101010100100100100001110111010000001001110011101100010112121111111211222211212121111211221211222221111112121111111211112211111111111111111111111", "positions_angstrom": [[3.733, 1.385, 9.887], [4.858, 1.587, 7.522], [4.843, 6.693, 9.434], [4.294, 5.002, 6.601], [1.635, 6.274, 12.987], [2.781, 0.563, 10.924], [2.954, 8.638, 14.076], [9.667, 4.363, 6.005], [8.791, 8.791, 8.149], [9.571, 7.381, 15.186], [9.619, 6.216, 7.669], [8.195, 3.984, 6.626], [4.111, 5.51, 10.238], [8.882, 0.385, 5.054], [7.023, 5.058, 6.27], [8.926, 5.057, 10.479], [2.601, 3.229, 5.789], [3.119, 1.101, 12.402], [9.866, 2.62, 10.133], [2.325, 1.642, 5.89], [8.94, 4.906, 13.528], [7.65, 1.052, 5.9], [2.446, 10.063, 14.602], [9.894, 7.629, 8.405], [3.302, 9.549, 10.769], [5.708, 5.776, 6.858], [1.197, 8.036, 6.129], [8.734, 7.239, 12.078], [0.794, 8.129, 7.727], [0.125, 5.529, 6.575], [5.308, 7.786, 10.561], [8.999, 10.402, 8.154], [2.305, 1.253, 7.493], [3.549, 7.695, 15.233], [0.942, 1.291, 5.147], [7.701, 0.554, 7.452], [5.988, 5.991, 8.445], [3.509, 1.893, 8.4], [5.919, 10.139, 11.376], [4.239, 8.661, 12.973], [4.242, 5.049, 11.806], [0.524, 9.231, 5.277], [4.714, 9.04, 11.46], [3.676, 2.462, 13.207], [1.11, 5.231, 14.139], [8.339, 3.732, 8.223], [-0.166, 4.146, 13.982], [3.242, 3.494, 8.409], [4.696, 9.592, 6.966], [5.389, 7.23, 6.196], [7.774, 2.646, 5.847], [4.857, 0.524, 6.265], [4.173, 8.086, 6.874], [7.33, 2.928, 10.716], [3.883, 7.493, 8.367], [3.593, 0.827, 5.281], [8.556, 3.585, 9.863], [6.418, 5.016, 19.21], [9.682, 6.344, 11.115], [1.544, 5.079, 7.235], [6.196, 0.616, 5.366], [9.624, 0.497, 12.144], [5.732, 5.194, 12.357], [10.046, 7.432, 9.965], [0.556, 6.672, 5.508], [9.172, 0.22, 9.716], [3.162, 5.921, 12.634], [10.387, 0.167, 5.634], [2.803, 8.039, 6.013], [2.924, 4.26, 7.004], [10.104, 1.135, 10.732], [10.269, 0.291, 7.244], [4.56, 2.342, 20.402], [7.984, 0.599, 21.016], [5.561, 4.057, 21.974], [4.341, 9.031, 17.637], [1.286, 5.803, 22.95], [4.482, 5.815, 20.7], [0.157, 7.44, 19.292], [1.26, 5.833, 19.24], [5.86, 1.95, 15.842], [5.058, 3.184, 18.431], [5.076, 1.294, 17.851], [7.834, 7.518, 21.027], [8.971, 0.554, 22.728], [6.998, 2.375, 19.406], [-0.024, 0.753, 19.756], [5.559, 0.556, 21.981], [7.757, 2.304, 23.075], [2.616, 7.555, 22.912], [6.449, 5.809, 21.355], [2.484, 0.534, 19.199], [7.051, 7.869, 17.042], [1.286, 9.3, 22.954], [3.604, 7.575, 21.139], [6.449, 2.306, 21.356], [1.09, 2.319, 19.183], [7.755, 5.799, 23.071], [0.088, 4.16, 19.34], [6.731, 5.838, 15.082], [2.805, 7.311, 19.264], [7.13, 8.477, 13.726], [8.973, 4.055, 22.715], [1.644, 5.965, 17.252], [8.168, 6.806, 14.11], [2.612, 0.553, 22.901], [10.034, 2.297, 22.012], [9.485, 9.573, 18.305], [6.449, 9.307, 21.359], [8.063, 4.141, 20.949], [2.046, 5.688, 21.108], [7.754, 9.301, 23.081], [10.034, 5.802, 22.015], [10.033, 9.3, 22.023], [5.558, 7.556, 21.982], [0.246, 4.05, 23.788], [3.569, 4.088, 21.142], [3.512, 0.527, 21.029], [3.19, 7.424, 17.281], [8.316, 4.017, 18.93], [9.046, 1.992, 16.111], [8.537, 5.613, 17.754], [8.971, 7.555, 22.724], [6.161, 9.674, 17.37], [2.614, 4.056, 22.9], [6.729, 3.617, 17.144], [1.659, 9.042, 17.438], [1.989, 9.279, 21.064], [5.263, 0.094, 15.666], [9.322, 2.35, 18.114], [6.534, 5.832, 17.094], [4.481, 9.316, 20.602], [0.246, 0.555, 23.797], [8.455, 0.614, 19.03], [4.58, 5.989, 17.246], [-0.215, 3.565, 15.508], [2.997, 3.918, 19.038], [1.285, 2.302, 22.948], [0.245, 7.549, 23.795], [6.818, 9.792, 19.268], [0.892, 9.427, 19.243], [1.592, 2.142, 17.264], [7.552, 0.761, 16.986], [2.067, 2.364, 21.072], [10.072, 0.615, 15.339], [0.867, 1.024, 13.764], [1.211, 0.777, 10.616], [5.419, 7.652, 14.42], [2.234, 3.972, 16.256], [0.607, 5.984, 11.767], [4.285, 3.157, 16.457], [5.188, 2.403, 13.793], [7.602, 2.396, 14.775], [1.679, 7.855, 13.354], [0.067, 2.951, 12.958], [7.088, 3.623, 12.973], [3.732, 3.505, 11.948], [2.544, 2.63, 14.333], [3.066, 0.315, 16.92], [7.931, 9.393, 12.064], [5.988, 1.435, 10.488], [9.432, 7.616, 17.325]]}, "run_times": ["melt and quench of 2 cells with the learned potential PET-MAD, 64 runs (162 atoms): 2,185 to 7,418 s each on 4 vCPUs (AMD EPYC, Intel Xeon).", "r²SCAN relaxation in VASP, 126 runs (162 atoms): 1,263 to 5,955 s each on 16 vCPUs (AMD EPYC, Intel Xeon).", "HSE06 single point in VASP, 4 runs (162 atoms): 1,555 to 2,656 s each on 16 vCPUs (AMD EPYC)."]}